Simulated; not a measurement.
{"formula": "CoCu2Al7", "space_group": "P4/mnc", "property": "dilute substitutional solute", "of": {"solute": "Mn"}, "method": {"name": "r²SCAN supercell, relaxed in a fixed cell and corrected for its strain", "program": "dft", "known_error": "In pure non-magnetic metals, plain r²SCAN missed 22 measured heats of solution by 0.13 eV on average and up to 0.5, 32 changes of volume by 0.6 Å³ and up to 3.8, with transition metals' the worst, and 18 bindings with a vacancy by 0.07 eV and up to 0.2, and all three heats at saturation were 0.3 to 0.7 eV too high; no compound was checked."}, "notes": ["One atom of Mn took the place of one of Co or Cu or Al in a supercell of 80 atoms that repeats every 8.8 Å, and the atoms were relaxed in the fixed cell. Each of five unlike sites was calculated.", "An element's sites are numbered in the order in which the structure lists them.", "The remaining notes are on the crystal's structure and ground state.", "r²SCAN puts the magnetic metals Cr, Fe and Co too low in energy beside many of their compounds, so one that has been made can seem unstable, most of all where that element is among its competing phases."], "values": {"replaces": "Co", "heat_of_solution_from_its_element_eV": -0.39, "chemical_potential_of_the_replaced_atom_for_that_heat_from_its_element_eV": -1.28, "heat_of_solution_at_saturation_eV": 0.33, "change_of_volume_Å3_per_solute_atom": 3.2}, "structure": {"cell": {"a": 6.254, "c": 14.605}, "sites": [["Co", "4e", 0, 0, 0.2018], ["Cu", "8h", 0.2282, 0.409, 0], ["Al", "4e", 0, 0, 0.3683], ["Al", "8g", 0.3442, 0.8442, 0.25], ["Al", "16i", 0.0867, 0.7042, 0.0999]], "relaxed_in": "r²SCAN", "starting_structure": "a calculated one from the Materials Project"}, "ground_state": {"method": "r²SCAN", "program": "dft", "energy_above_hull_meV_per_atom": 10, "magnetic_order": "none"}, "notes_on_the_results": {"notes": ["Its heat of solution on Co is −0.39 eV, counted from antiferromagnetic δ-Mn (space group Im-3m, lower in r²SCAN than its usual form), so dissolving it gives off heat. That is for the growth of the host that favours the solute most, with a chemical potential, counted from the element at 0 K, of −1.28 eV for Co, in equilibrium with solid CoAl₃ (structure by analogy) and solid Co₂Al₉ from the Materials Project. The heat would be −0.35 eV on Cu, 0.05 eV on Al3, 0.15 eV on Al1 and 0.20 eV on Al2, in the growth that favours each. So those differences needn't be site preferences. The Mn prefers the site of Co to that of Cu by 0.04 eV where the host is grown poorest in Co or Cu, and the site of Co to that of Cu by 0.02 eV where it is poorest in Al. At saturation the heat on Co is 0.33 eV, with chemical potentials, counted from the elements at 0 K, of −0.68 eV for Mn and −1.24 eV for Co, in equilibrium with solid CoAl₃ (structure by analogy), solid Co₂Al₅ from the Materials Project and solid Mn₃Al₁₀ from the Materials Project. That heat depends on how stable solid CoAl₃ really is, for which only a predicted structure was used. The higher the heat at saturation, the less dissolves.", "With the Mn on Co, relaxing moves the nearest atoms: 9 Al by 0.01 Å inwards. The Mn stays on the site, and as nearest neighbours has 9 Al at 2.42 to 2.45 Å. By the cell's stress and the host's bulk modulus, each atom of Mn would swell the crystal by 3.2 Å³, or 22% of a mean atom's volume. The Mn has next to no moment.", "On Cu the Mn would change the volume by +1.4 Å³, has a moment of 2.30 μB, and has 8 Al at 2.46 to 2.61 Å and 2 Cu at 2.55 to 2.60 Å. On Al3 it would change the volume by −0.3 Å³, has a moment of 3.57 μB, and has 1 Co at 2.51 Å, 3 Cu at 2.54 to 2.64 Å and 7 Al at 2.61 to 2.92 Å. On Al1 it would change the volume by −0.2 Å³, has a moment of 3.56 μB, and has 1 Co at 2.50 Å, 4 Cu at 2.69 Å and 8 Al at 2.82 Å. On Al2 it would change the volume by +0.0 Å³, has a moment of 3.74 μB, and has 2 Co at 2.54 Å and 7 Al at 2.67 to 2.89 Å.", "No site between the atoms was calculated. Each cell was relaxed again after the Mn had been pushed 0.3 Å off its place, so that no symmetry could hold it. That gained no more than 0.02 eV. A lower form may still have been missed. Zero-point motion and the entropy of vibrations are left out."]}, "run_times": {"this_property": ["Choice of a supercell: 3 s on 16 vCPUs (AMD EPYC).", "r²SCAN single point, 13 runs: from 25 s (40 atoms, 256 k-points) to 9.7 min (80 atoms, 128 k-points, spin-polarised) on 16 vCPUs, summing to 34 min.", "r²SCAN relaxation in a fixed cell, 21 runs (80 atoms, 18 k-points): from 29 s (4 steps) to 2.6 min (spin-polarised, 5 steps) on 16 vCPUs, summing to 31 min.", "Together these used 18 vCPU-hours.", "Its runs, timed or not, include those on the perfect crystal, but not any shared ones behind its elements' energies and its competing phases."]}}